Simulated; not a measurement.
{"title": "Co-reactant's ligand exchange, on hydroxylated monoclinic ZrO₂(-111), with 4.5 bridging OH per nm²: first HfCl₄ binds at O–H and loses Cl as HCl; and in this step H₂O replaces the grafted group's Cl with OH, releasing HCl", "sort": "co-reactant's ligand exchange", "process": "Steps of this sort occur in a co-reactant's half-cycle of atomic layer deposition. These molecules and this surface are one of many combinations that were calculated for comparison, and need not be a working process.", "equation": "O–HfCl₃* + H₂O → O–HfCl₂(OH)* + HCl", "notation": "A star marks what is bound to the surface. The atoms before a grafted atom count the surface's hydrogens that its ligands have taken, and it may be bonded to more.", "surface": "hydroxylated monoclinic ZrO₂(-111), with 4.5 bridging OH per nm², carrying the product of O–H* + HfCl₄ → O–HfCl₃* + HCl. Its Hf atom is bonded to two O and one OH of the face's own", "molecules": ["HfCl₄, hafnium tetrachloride", "H₂O, water", "HCl, hydrogen chloride"], "series": [{"series": "on several surfaces: first HfCl₄ binds at X–H and loses Cl as HCl; and in this step H₂O replaces the grafted group's Cl with OH, releasing HCl", "what_changes": "the surface", "here": "hydroxylated monoclinic ZrO₂(-111), with 4.5 bridging OH per nm²"}, {"series": "on hydroxylated monoclinic ZrO₂(-111), with 4.5 bridging OH per nm²: first MCl₄ binds at O–H and loses Cl as HCl; and in this step H₂O replaces the grafted group's Cl with OH, releasing HCl", "what_changes": "the central atom M", "here": "Hf"}, {"series": "on hydroxylated monoclinic ZrO₂(-111), with 4.5 bridging OH per nm²: first HfL₄ binds at O–H and loses L as HL; and in this step H₂O replaces the grafted group's L with OH, releasing HL", "what_changes": "the ligand L", "here": "Cl"}], "method": {"slab": "The slab was cut from the bulk crystal, with 3 trilayers, of which the lowest is held. Water was split on it, at places that were sought with the learned potential PET-MAD and ranked in r²SCAN+rVV10. Its back has the same ending, which is held too. The cell has r²SCAN+rVV10's own lattice constants. Every OH bridges two Zr, whereas half of those on the like face of HfO₂ are terminal, so the two differ in their sites as well as their cation. For this record DFT relaxed all but the 45 held atoms of the slab's 129 (HfZr₃₆H₁₁O₇₈Cl₃), in a periodic cell of 11.97 by 12.18 Å at 114° (1.33 nm²) that is 27.5 Å high.", "dft": "Plane-wave PAW DFT in our DFT code, with a cutoff of 540 eV (around which the plane waves fade out), the Γ point alone, Gaussian smearing of 0.01 eV and a dipole correction. Each gas is one molecule in a box, at the same cutoff. Structures were converged on r²SCAN+rVV10's own forces, to 0.03 eV/Å unless a doubt says otherwise, by our optimiser, in which a learned potential only chooses the next point. Each energy is then a single point with a search for lower electronic states, magnetic ones included. The values in HSE06-D3(BJ), rev-vdW-DF2, RPBE and ωB97M-V are such single points on r²SCAN+rVV10's structures, and not those methods' own minima or saddles. RPBE has no dispersion term, so can put a state that dispersion binds, as it does a large adsorbed molecule, far too high.", "search": "Paths were searched with the potential PET-MAD (PET-MAD-S 1.6, learned from r²SCAN without spin), with D3(BJ) added. From 9 choices of reacting atoms it relaxed 221 poses with the bonds half made, tried to climb from 36 of them to saddles, and drove the bonds from 20 other starts, and found 14 paths, repeats included. The choices were of these sorts: at the grafted Hf, with the molecule's hydrogen going straight to the Cl; at the grafted Hf, with the molecule's proton passed on by an OH bonded to two Zr; at the grafted Hf, with the molecule's proton passed on by an OH bonded to one Hf and two Zr. A second learned potential made 150 further searches for saddles and relaxed 200 poses of the adsorbed gas. The path that is given began as the second potential's proposal. 3 of the lowest paths were then tried in DFT. The record gives one that runs downhill from the gas if there is one, and otherwise the lowest, preferring those without side reactions. Each saddle has a negative curvature in DFT, and was followed down on both sides. A lower path, or another reaction altogether, may exist. Any barrier between the gas and the path's start wasn't searched for in DFT.", "zero_point_terms": "They are harmonic, from the vibrations of 11 atoms at and around the reacting bonds, with all the others held. Each is for r²SCAN+rVV10's own states, and needn't suit a method whose value is between others.", "warnings": "The optimiser's points go through the program's interface for dynamics, which can warn of a trajectory's energy whenever the search jumps to an unrelated structure. A real change of electronic state at a given structure shows against its single point, and is then listed as a doubt."}, "known_errors": ["This sort of step missed our check against measurements. Against 4 measured apparent activation energies, of silanes with silica's OH and of water with Al–CH₃, with zero-point terms added, r²SCAN+rVV10 was off by 0.27 eV on average (31% of their mean size), and too low in 2. On the same structures the error was 0.26 eV (30%) in HSE06-D3(BJ), 0.28 eV (33%) in rev-vdW-DF2, 0.48 eV (56%) in RPBE. Of 5 differences over 0.3 eV between those cases, r²SCAN+rVV10 had the right sign in 3, and was off by 0.45 eV (55%) on average. One reference was measured in supercritical CO₂, and one is our slope through two measured rates. No barrier of a metal precursor, or on a nitride, was checked. As a rough test of energies, one molecule's ligand exchanges in r²SCAN+rVV10 released this share of a whole cycle's measured heat, which includes the film's condensation: 72% for Al₂O₃.", "In 97 random steps of this kind, searched with one potential, a second search with twice the tries found a path more than 0.1 eV lower, or one with no barrier, in 16, where barriers averaged 0.9 eV. Three slower ones hadn't ended, and neither search can find a mechanism that wasn't among its routes.", "On our structures, mostly of non-metals, VASP's single points repeated 133 of r²SCAN+rVV10's barriers to 0.008 eV on average (1% of their mean size), and 159 reaction energies to 0.012 eV (1%). A finer k-mesh moved such values by under 0.01 eV on average (under 1%), and by 0.17 eV at most.", "Energies are electronic ones, extrapolated to no smearing, with no zero-point, thermal or entropy terms and no spin–orbit coupling. They hold for this slab and coverage, and the slab's size wasn't varied for this case."], "doubts": ["Some of these results are doubtful; see the notes after them."], "reacting_bonds": {"site_and_mechanism": "at the grafted Hf, with the molecule's hydrogen going straight to the Cl", "bonds_to_form": ["H131–Cl128", "Hf126–O130"], "bonds_to_break": ["O130–H131"], "bonds_free_to_break_or_stay": ["Hf126–Cl128"]}, "outcome": "One saddle was found on the path. After that the atoms had to be dragged into the product's bonding, and fell out of it when they were let go, so the path's end is no minimum. The path's end lies 0.56 eV above the saddle, so the whole step needs more than its barrier. The path's largest rise is from the adsorbed complex to the products apart.", "values": [{"quantity": "barrier, for a part of the step", "definition": "The energy of the saddle less that of the adsorbed complex. The path itself starts 0.52 eV above the latter, and no barrier between those two was calculated.", "eV": {"r²SCAN+rVV10": 1.17, "HSE06-D3(BJ)": 1.17, "rev-vdW-DF2": 1.07, "RPBE": 0.93, "ωB97M-V": 1.24}, "agreement": "The slab's 4 methods with dispersion span 0.17 eV, or 15% of r²SCAN+rVV10's value.", "zero_point_term_to_add_eV": {"r²SCAN+rVV10": -0.05}}, {"quantity": "saddle's energy from the gas, for a part of the step", "definition": "The energy of the saddle less that of the reactants apart. It's negative where the saddle lies below the gas's level.", "eV": {"r²SCAN+rVV10": -0.24, "HSE06-D3(BJ)": -0.19, "rev-vdW-DF2": -0.18, "RPBE": 0.22, "ωB97M-V": -0.15}, "agreement": "The slab's 4 methods with dispersion agree on the sign, and span 0.09 eV, or 38% of r²SCAN+rVV10's value. RPBE, without dispersion, has the opposite sign to r²SCAN+rVV10.", "zero_point_term_to_add_eV": {"r²SCAN+rVV10": 0.06}}, {"quantity": "largest rise", "definition": "Each method's own largest rise from one state to a later one, between the reactants and the products, among the states that it calculated. In r²SCAN+rVV10 it's from the adsorbed complex to the products apart.", "eV": {"r²SCAN+rVV10": 1.88, "HSE06-D3(BJ)": 1.93, "rev-vdW-DF2": 1.66, "RPBE": 1.13, "ωB97M-V": 1.85}, "agreement": "The slab's 4 methods with dispersion span 0.27 eV, or 14% of r²SCAN+rVV10's value.", "zero_point_term_to_add_eV": {"r²SCAN+rVV10": -0.2}}, {"quantity": "adsorption energy", "definition": "The energy of the adsorbed complex less that of the reactants apart. It's negative where the gas binds, before it reacts. Only places near the reacting sites were searched.", "eV": {"r²SCAN+rVV10": -1.41, "HSE06-D3(BJ)": -1.36, "rev-vdW-DF2": -1.25, "RPBE": -0.71, "ωB97M-V": -1.39}, "agreement": "The slab's 4 methods with dispersion agree on the sign, and span 0.16 eV, or 11% of r²SCAN+rVV10's value. RPBE, without dispersion, has the same sign as r²SCAN+rVV10.", "zero_point_term_to_add_eV": {"r²SCAN+rVV10": 0.1}}, {"quantity": "reaction energy", "definition": "The energy of the products apart less that of the reactants apart. It's negative where the step releases energy. The surface after was relaxed from this path's end, and may not be in its lowest form.", "eV": {"r²SCAN+rVV10": 0.47, "HSE06-D3(BJ)": 0.57, "rev-vdW-DF2": 0.41, "RPBE": 0.41, "ωB97M-V": 0.46}, "agreement": "The slab's 4 methods with dispersion agree on the sign, and span 0.16 eV, or 34% of r²SCAN+rVV10's value. RPBE, without dispersion, has the same sign as r²SCAN+rVV10.", "zero_point_term_to_add_eV": {"r²SCAN+rVV10": -0.09}}, {"quantity": "reaction energy to the lowest product found", "definition": "The same equation's energy, to the lowest product of a separate search over sites and conformers, which a learned potential proposed and DFT relaxed. No path to that product was calculated. This case's series take this value. Its route or site, before it relaxed: at the grafted Hf, with the molecule's hydrogen going straight to the Cl. In it Zr105 is bonded to O84, O85, O108, O112, O130, O110 and O115; Hf126 is bonded to O119, O110, O130, O115, Cl128 and Cl129; O130 is bonded to H132, Hf126 and Zr105.", "eV": {"r²SCAN+rVV10": 0.07, "HSE06-D3(BJ)": 0.16, "rev-vdW-DF2": 0.08, "RPBE": -0.01, "ωB97M-V": 0.07}, "agreement": "The slab's 4 methods with dispersion agree on the sign, and span 0.09 eV."}], "notes": ["Where two minima follow each other on the path, the saddle between them wasn't located. They can differ in conformation or in bonding.", "No rate is given, since the barrier or the vibrations that were calculated don't support one."], "states": {"about": "All of these are r²SCAN+rVV10's, unless a key names another method. An atom's number is its place in the cell, and a bonded neighbour is any atom within about 1.3 times the sum of the covalent radii, which at a saddle can be a mere contact. Energies count from the surface before the step, with any arriving gas far away. An imaginary wavenumber is from DFT's curvature along a direction that the optimiser's model gave, so its size is a lower limit. Stiff vibrations are the harmonic ones above 1300 cm⁻¹, of the atoms around the reacting bonds alone. A slab's gap and edges are those of the whole thin slab at its k-points, surface states and underside included, so they aren't the material's own. Where a molecule has no bound empty level, its LUMO is a state of its box. The dipole is the whole cell's, and is positive where its positive end is on top.", "in_order": [{"state": "the surface before the step", "is": "a minimum", "lengths_Å": {"Hf126–Cl128": 2.39}, "stiff_vibrations_per_cm": [3753], "bonded_neighbours_Å": {"Hf126": "O119 1.89, O110 2.10, O115 2.29, Cl128 2.39, Cl129 2.50, Cl127 2.63", "Cl128": "Hf126 2.39"}, "bader_charges_e": {"Hf126": 2.55, "Cl128": -0.69}, "gap_eV": {"r²SCAN+rVV10": 4.38, "HSE06-D3(BJ)": 5.45}, "band_edges_from_the_vacuum_eV": {"r²SCAN+rVV10": {"highest_filled": -7.58, "lowest_empty": -3.2}, "HSE06-D3(BJ)": {"highest_filled": -8.25, "lowest_empty": -2.8}}, "dipole_e_Å": -0.81}, {"state": "the arriving gas", "is": "a molecule of H₂O", "lengths_Å": {"O130–H131": 0.96}, "stiff_vibrations_per_cm": [1642, 3811, 3913], "bonded_neighbours_Å": {"O130": "H131 0.96, H132 0.96", "H131": "O130 0.96"}, "bader_charges_e": {"O130": -1.13, "H131": 0.57}, "homo_lumo_gap_eV": {"r²SCAN+rVV10": 7.22, "HSE06-D3(BJ)": 7.97}}, {"state": "the adsorbed complex", "is": "a minimum off the path, the lowest that was found with the gas whole, which may lie at another site", "energy_eV": -1.41, "lengths_Å": {"O130–H131": 1.01, "O130–Zr103": 2.29, "H131–O119": 1.56}, "stiff_vibrations_per_cm": [1641, 2794, 3757, 3806], "bonded_neighbours_Å": {"Zr103": "O82 2.02, O111 2.12, O117 2.17, O86 2.17, O114 2.22, O107 2.23, O130 2.29", "O119": "Hf126 1.91, Zr97 2.07", "O130": "H132 0.96, H131 1.01, Zr103 2.29", "H131": "O130 1.01"}, "bader_charges_e": {"Zr103": 2.71, "O119": -1.26, "O130": -1.24, "H131": 0.66, "sum over the atoms from the gas": 0.02}, "gap_eV": {"r²SCAN+rVV10": 4.42, "HSE06-D3(BJ)": 5.54}, "dipole_e_Å": -0.66, "other_bonds_since_the_reactants": "Zr103–O130 formed"}, {"state": "the path's start", "is": "a minimum", "energy_eV": -0.88, "lengths_Å": {"H131–Cl128": 2.45, "Hf126–O130": 2.27, "O130–H131": 0.97, "Hf126–Cl128": 2.49}}, {"state": "the saddle", "is": "a saddle", "energy_eV": -0.24, "lengths_Å": {"H131–Cl128": 1.94, "Hf126–O130": 2.23, "O130–H131": 1.01, "Hf126–Cl128": 3.46}, "angles_deg": {"O130–H131–Cl128": 154, "Hf126–Cl128–H131": 49, "H131–O130–Hf126": 102, "Cl128–Hf126–O130": 56}, "imaginary_wavenumber_per_cm": 76, "stiff_vibrations_per_cm": [1586, 2837, 3081, 3825], "bonded_neighbours_Å": {"Hf126": "O119 1.88, O110 2.04, O115 2.21, O130 2.23, Cl129 2.51, Cl127 2.58", "Cl128": "none", "O130": "H132 0.96, H131 1.01, Hf126 2.23", "H131": "O130 1.01"}, "bader_charges_e": {"Hf126": 2.6, "Cl128": -0.75, "O130": -1.25, "H131": 0.63}, "gap_eV": {"r²SCAN+rVV10": 4.04, "HSE06-D3(BJ)": 5.06}, "dipole_e_Å": -0.55}, {"state": "intermediate 1", "is": "a minimum", "energy_eV": -0.49, "lengths_Å": {"H131–Cl128": 1.83, "Hf126–O130": 2.17, "O130–H131": 1.05, "Hf126–Cl128": 4.09}}, {"state": "the path's end", "is": "no minimum, but the point to which the atoms were dragged", "energy_eV": 0.32, "lengths_Å": {"H131–Cl128": 1.28, "Hf126–O130": 1.95, "O130–H131": 2.7, "Hf126–Cl128": 5.3}}, {"state": "the surface after the step", "is": "a minimum", "lengths_Å": {"Hf126–O130": 1.93}, "stiff_vibrations_per_cm": [3760, 3951], "bonded_neighbours_Å": {"Hf126": "O119 1.90, O130 1.93, O110 2.17, O115 2.28, Cl129 2.51, Cl127 2.63", "O130": "H132 0.95, Hf126 1.93"}, "bader_charges_e": {"Hf126": 2.61, "O130": -1.26}, "gap_eV": {"r²SCAN+rVV10": 4.37, "HSE06-D3(BJ)": 5.48}, "band_edges_from_the_vacuum_eV": {"r²SCAN+rVV10": {"highest_filled": -6.98, "lowest_empty": -2.62}, "HSE06-D3(BJ)": {"highest_filled": -7.71, "lowest_empty": -2.22}}, "dipole_e_Å": -0.38}, {"state": "the leaving gas", "is": "a molecule of HCl", "lengths_Å": {"H131–Cl128": 1.28}, "stiff_vibrations_per_cm": [2971], "bonded_neighbours_Å": {"Cl128": "H131 1.28", "H131": "Cl128 1.28"}, "bader_charges_e": {"Cl128": -0.29, "H131": 0.29}, "homo_lumo_gap_eV": {"r²SCAN+rVV10": 7.77, "HSE06-D3(BJ)": 8.29}}]}, "structures": {"about": "Positions in Å of the reacting groups and the atoms that hold them, with the vacuum along +z. The slab is periodic in its plane, so two bonded atoms may be printed a cell apart. The minima and saddles are r²SCAN+rVV10's.", "the path's start": "O110 5.84 1.39 14.94; O115 6.23 -0.91 15.78; O119 7.88 2.09 16.36; Hf126 6.39 1.08 16.95; Cl127 4.06 0.04 17.47; Cl128 7.72 -0.56 18.27; Cl129 5.07 3.38 17.13; O130 6.42 1.82 19.10; H131 7.13 1.41 19.60; H132 6.36 2.77 19.28", "the saddle": "O110 5.81 1.42 14.88; O115 6.26 -0.87 15.78; O119 7.90 1.89 16.37; Hf126 6.28 1.07 16.84; Cl127 4.02 -0.03 17.46; Cl128 7.21 -1.93 18.30; Cl129 5.13 3.27 17.22; O130 6.85 0.86 18.98; H131 7.02 -0.14 19.04; H132 7.63 1.31 19.31", "the surface after the step": "O110 5.81 1.41 14.86; O115 6.29 -0.87 15.86; O119 7.86 2.04 16.33; Hf126 6.30 1.14 16.95; Cl127 3.99 -0.02 17.41; Cl129 5.09 3.32 17.24; O130 6.97 0.40 18.60; H132 7.67 0.19 19.21"}, "notes_on_the_results": {"doubts": ["The path's start lies 0.52 eV above the adsorbed complex. No path up to it was converged, so a higher saddle may lie there. Or a much easier way may start from that complex.", "Another proposed path, which might be lower, came to nothing in DFT. The path has a hump, at which no saddle was found.", "In the adsorbed complex, from which the barrier counts, the gas is bonded to Zr103 and not to the reacting site. It binds there by 1.41 eV in r²SCAN+rVV10, so much of that value may be its release, and not the reaction's own barrier."]}, "run_times": ["search for the lowest product with the learned potential PET-MAD and D3(BJ), 2 runs (131 to 132 atoms): 455 to 536 s each on 16 vCPUs (AMD EPYC, Intel Xeon).", "first guesses at the step's saddles with the learned potential PET-MAD and D3(BJ), 2 runs (131 to 132 atoms): 304 to 497 s each on 16 vCPUs (AMD EPYC, Intel Xeon).", "relaxations with a learned potential, and not DFT, 3 runs (129 to 132 atoms): 31 to 60 s each on one shared H100.", "checks of the proposed structures with the learned potential PET-MAD and D3(BJ), 3 runs (131 to 132 atoms): 44 to 453 s each on 8 vCPUs (AMD EPYC).", "r²SCAN+rVV10 relaxation in our DFT code, with the learned potential PET-MAD choosing the steps, 15 runs (126 to 132 atoms): 38 to 272 s each on 16 vCPUs (AMD EPYC, Intel Xeon).", "r²SCAN+rVV10 single point in our DFT code, with a search for lower electronic states, 19 runs (126 to 132 atoms): 76 to 219 s each on 16 vCPUs (AMD EPYC, Intel Xeon, Intel Xeon 6975P-C).", "r²SCAN+rVV10 relaxation of a molecule in our DFT code, with the learned potential PET-MAD choosing the steps, 3 runs (2 to 5 atoms): 12 to 48 s each on 8 vCPUs (AMD EPYC, Intel Xeon).", "r²SCAN+rVV10 single point of a molecule in our DFT code, with a search for lower electronic states, 3 runs (2 to 5 atoms): 15 to 49 s each on 8 vCPUs (AMD EPYC, Intel Xeon).", "search for the step's paths with the learned potential PET-MAD and D3(BJ) (132 atoms): 12,015 s on 16 vCPUs (AMD EPYC).", "searches for saddles and their ends with a learned potential, and not DFT, 3 runs (132 atoms): 43 to 664 s each on one shared H100.", "turning groups about their bonds, with no energies: 3 s on 4 vCPUs (Intel Xeon).", "r²SCAN+rVV10 search for saddles and their ends in our DFT code, with the learned potential PET-MAD choosing the steps (132 atoms): 10,721 s on 16 vCPUs (Intel Xeon).", "rev-vdW-DF2 single point in our DFT code, with a search for lower electronic states, 2 runs (129 to 130 atoms): 65 to 134 s each on 16 vCPUs (AMD EPYC, Intel Xeon).", "RPBE single point in our DFT code, with a search for lower electronic states, 2 runs (129 to 130 atoms): 41 to 48 s each on 16 vCPUs (AMD EPYC).", "HSE06-D3(BJ) single point in our DFT code, with a search for lower electronic states, 2 runs (129 to 130 atoms): 20 to 24 s each on one H100.", "ωB97M-V single point in our DFT code, with a search for lower electronic states, 2 runs (129 to 130 atoms): 60 to 67 s each on one H100.", "rev-vdW-DF2 single point of a molecule in our DFT code, with a search for lower electronic states, 2 runs (2 to 3 atoms): 11 to 32 s each on 8 vCPUs (AMD EPYC, Intel Xeon).", "RPBE single point of a molecule in our DFT code, with a search for lower electronic states, 2 runs (2 to 3 atoms): 6 to 12 s each on 8 vCPUs (AMD EPYC, Intel Xeon).", "HSE06-D3(BJ) single point of a molecule in our DFT code, with a search for lower electronic states, 2 runs (2 to 3 atoms): 12 to 24 s each on 8 vCPUs (AMD EPYC, Intel Xeon).", "ωB97M-V single point of a molecule in our DFT code, with a search for lower electronic states, 2 runs (2 to 3 atoms): 34 to 70 s each on 8 vCPUs (AMD EPYC, Intel Xeon).", "rev-vdW-DF2 single points on 3 structures in our DFT code, with a search for lower electronic states (132 atoms): 162 s on 16 vCPUs (AMD EPYC).", "RPBE single points on 3 structures in our DFT code, with a search for lower electronic states (132 atoms): 124 s on 16 vCPUs (AMD EPYC).", "HSE06-D3(BJ) single points on 3 structures in our DFT code, with a search for lower electronic states (132 atoms): 57 s on one H100.", "ωB97M-V single points on 3 structures in our DFT code, with a search for lower electronic states (132 atoms): 167 s on one H100.", "r²SCAN+rVV10 force constants by finite differences in our DFT code, 4 runs (129 to 132 atoms): 585 to 701 s each on 16 vCPUs (AMD EPYC).", "r²SCAN+rVV10 force constants by finite differences in our DFT code, 2 runs (2 to 3 atoms): 35 to 61 s each on 8 vCPUs (AMD EPYC, Intel Xeon)."]}